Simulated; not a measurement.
{"formula": "BaAu2GeSe2S2", "space_group": "C2", "property": "lattice thermal conductivity", "of": {"temperature_K": 600}, "method": {"name": "the phonons' Boltzmann equation with three-phonon, four-phonon and isotope scattering, and wave-like tunnelling between branches, on forces from r²SCAN+rVV10", "program": "The DFT code, phono3py 4.13 and FourPhonon 1.3, with our own scripts for the force constants", "known_error": "In our test of r²SCAN near 300 K on 7 crystals with such strongly damped phonons, it was typically a factor of 1.4 from the measured value, and mostly too low."}, "notes": ["Se and S are ordered here on sites with like surroundings, over which a real sample may mix them at random. The conductivity is the ordered model's. Scattering by disorder is left out, so the disordered alloy's may be several times lower, above all where it mixes unlike masses.", "The conductivity is a mean over directions, for the perfect lattice as it is at 0 K, whether or not that survives to this temperature.", "The force constants were fitted to the forces in 178 randomly displaced supercells, with Born charges found by perturbation theory with r²SCAN.", "The strongest bonds set the cubic forces' share, which says little of a loosely held atom.", "The carriers' medians are weighted by the heat that each mode carries, and that of the free path needn't be the product of the other two. These medians follow whichever modes still carry the heat, so more scattering can raise them.", "The carriers' speed along a direction is only its part that way, and the figures that name no direction are of the mean.", "Branches are counted from the lowest at each wavevector.", "The phonons' mesh has 1,386 wavevectors, and a listed mode's share of the heat is that of all its equivalent wavevectors together. The modes nearest Γ also stand for the longer waves that the mesh misses, so their shares, and those of the lowest frequencies, depend on the mesh. The four-phonon rates are sampled at random, so the lifetime and share of a mode that is scattered mostly that way can be far off.", "Tunnelling between branches is in the conductivity, and is left out of the shares of the heat and of the medians.", "Wavevectors q are in the reciprocal axes of the conventional cell.", "The values leave out spin–orbit coupling."], "caution": "Some of these results are doubtful; see the notes after them.", "values": {"conductivity_W_per_m_K": 0.6, "conductivity_by_axis_W_per_m_K": {"a": 0.67, "b": 0.3, "c": 0.91}, "principal_conductivities_W_per_m_K": [0.3, 0.57, 0.91], "isotopically_pure_conductivity_W_per_m_K": 0.6, "conductivity_in_100_nm_grains_W_per_m_K": 0.52, "conductivity_by_axis_within_one_100_nm_grain_W_per_m_K": {"a": 0.58, "b": 0.27, "c": 0.8}, "frequency_below_which_heat_is_carried_in_100_nm_grains_cm-1": {"50%": 28, "90%": 67}, "percent_of_heat_by_the_lowest_three_branches_in_100_nm_grains": 69, "lattice_thermal_diffusivity_mm2_per_s": 0.38, "isochoric_heat_capacity_MJ_per_m3_K": 1.56, "heat_carriers": {"median_free_path_nm": 6.2, "median_speed_km_per_s": 1.2, "median_lifetime_ps": 5.1, "percent_of_heat_capacity_that_carries_half_the_heat": 1.5}, "heat_carriers_along_the_best_direction": {"median_speed_km_per_s": 1.1, "median_lifetime_ps": 4.4, "percent_of_heat_capacity_that_carries_half_the_heat": 1.4}, "heat_carriers_along_the_worst_direction": {"median_speed_km_per_s": 0.85, "median_lifetime_ps": 6.3, "percent_of_heat_capacity_that_carries_half_the_heat": 0.41}, "frequency_below_which_heat_is_carried_cm-1": {"50%": 25, "90%": 63}, "percent_of_heat_by_frequency_cm-1": {"0 to 10": 8, "10 to 20": 28, "20 to 30": 25, "30 to 40": 10, "40 to 50": 6, "50 to 60": 8, "60 to 70": 6, "70 to 80": 2, "80 to 90": 1, "over 90": 5}, "percent_of_heat_by_branch": {"1": 23, "2": 26, "3": 24, "4": 3, "5": 4, "6": 3, "7 to 24": 16}, "modes_that_carry_the_most_heat": [{"branch": 3, "at": "q = (1/7, 0, −1/11)", "equivalent_wavevectors": 2, "frequency_cm-1": 17, "speed_km_per_s": 3.3, "lifetime_ps": 25, "percent_of_heat": 2.9}, {"branch": 3, "at": "q = (1/7, 0, 0)", "equivalent_wavevectors": 2, "frequency_cm-1": 15, "speed_km_per_s": 2.5, "lifetime_ps": 38, "percent_of_heat": 2.7}, {"branch": 3, "at": "q = (0, 0, 1/11)", "equivalent_wavevectors": 2, "frequency_cm-1": 19, "speed_km_per_s": 3.2, "lifetime_ps": 22, "percent_of_heat": 2.5}, {"branch": 2, "at": "q = (0, 0, 1/11)", "equivalent_wavevectors": 2, "frequency_cm-1": 10, "speed_km_per_s": 1.7, "lifetime_ps": 58, "percent_of_heat": 1.9}, {"branch": 3, "at": "q = (1/7, 1/9, −1/11)", "equivalent_wavevectors": 4, "frequency_cm-1": 22, "speed_km_per_s": 3.0, "lifetime_ps": 9.2, "percent_of_heat": 1.5}, {"branch": 3, "at": "q = (0, 1/9, 0)", "equivalent_wavevectors": 2, "frequency_cm-1": 12, "speed_km_per_s": 2.4, "lifetime_ps": 27, "percent_of_heat": 1.5}, {"branch": 3, "at": "q = (0, 1/9, 1/11)", "equivalent_wavevectors": 4, "frequency_cm-1": 22, "speed_km_per_s": 3.0, "lifetime_ps": 9.3, "percent_of_heat": 1.5}, {"branch": 2, "at": "q = (1/7, 0, 0)", "equivalent_wavevectors": 2, "frequency_cm-1": 9, "speed_km_per_s": 1.6, "lifetime_ps": 46, "percent_of_heat": 1.3}], "heat_capacity_weighted_anharmonic_linewidth_percent_of_frequency": 7.2, "that_linewidth_without_four_phonon_scattering_percent": 3.8, "cubic_forces_at_classical_thermal_displacements_percent_of_harmonic": 30, "four_phonon_percent_of_heat_carrying_phonons_scattering": 22, "tunnelling_percent_of_conductivity": 17}, "structure": {"cell": {"a": 10.296, "b": 7.807, "c": 6.536, "beta": 127.5}, "sites": [["Ba", "2a", 0, 0, 0], ["Au", "4c", 0.1781, 0.4825, 0.16], ["Ge", "2b", 0, 0.487, 0.5], ["Se", "4c", 0.1684, 0.6654, 0.4557], ["S", "4c", 0.1619, 0.3191, 0.8477]], "relaxed_in": "r²SCAN+rVV10", "starting_structure": "a calculated one from the Open Quantum Materials Database"}, "ground_state": {"method": "r²SCAN+rVV10", "program": "dft", "energy_above_hull_meV_per_atom": 29, "magnetic_order": "none"}, "notes_on_the_results": {"notes": ["The direction of the lowest principal value lies along b.", "The conductivity would be 27% higher without four-phonon scattering, and 1% lower in the relaxation-time approximation.", "Our own correction for the longest sound waves, which phono3py's mesh samples poorly, gives 9% of the conductivity.", "The grains' walls are taken to scatter every phonon. The conductivity in grains includes 0.10 W/(m K) of tunnelling, which was calculated again with the walls' scattering added to the modes' widths. The values by axis within one grain include tunnelling.", "Tunnelling isn't calculated again for the mean values without four-phonon scattering and with one isotope of each element, but is held at 0.10 W/(m K).", "By the fitted force constants, the lowest optical mode at Γ is 33 cm⁻¹, with 52% of its kinetic energy on Ba, 24% on Au and 17% on Se; and the lowest mode of the waves that double the cell, at q = (1/2, 1/2, 1/2), is 17 cm⁻¹, with 40% of its kinetic energy on Au, 28% on Se, 11% on Ba and 11% on S. Under 40 cm⁻¹ the fit can be off by tens of cm⁻¹, and can hide a weak instability. A mode can be low because its atoms are heavy, so these shares needn't show which atom is held most loosely.", "At 600 K its phonons are strongly damped. Heat then also shifts their frequencies, which is left out, and can change the value by a third or more.", "A separate calculation of its harmonic spectrum, by frozen waves, found no imaginary mode at its own wavevectors.", "The remaining notes are on the crystal's structure and ground state.", "At its size, the gap in r²SCAN+rVV10 is typically 20 to 40% too narrow, by our tests, and can be under half the real one."]}, "run_times": {"this_property": ["Drawing of randomly displaced supercells: 2 s on 4 vCPUs (AMD EPYC).", "r²SCAN+rVV10 single point, 146 runs: from 5 s (32 atoms, 2×2×2 k-mesh) to 21 s (40 atoms, 12 k-points) on 16 vCPUs, summing to 29 min.", "r²SCAN+rVV10 single point, 36 runs (24 atoms): from 16 s (9 k-points) to 30 s (12 k-points) on 4 vCPUs (AMD EPYC), summing to 14 min.", "r²SCAN DFPT permittivity and Born charges with their ground state (8 atoms, 108 k-points, further k-points of its own for the field's response): 46 s on 16 vCPUs (AMD EPYC).", "phono3py and FourPhonon, phonon Boltzmann transport with three-phonon scattering and randomly sampled four-phonon processes, after a fit of force constants to given forces (8 atoms, 1,386 three-phonon q-points): 7.2 min on 16 vCPUs (AMD EPYC).", "Together these used 11 vCPU-hours."]}}